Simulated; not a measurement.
{"formula": "Ca2Rh4PdSb3", "space_group": "P-4m2", "property": "Bader charges", "method": {"name": "r²SCAN, with Bader's analysis of the density", "program": "our DFT code", "known_error": "In our tests on over 100 crystals, our DFT code's and VASP's mean charges of an element differed by 0.01 e in the median, and by about 0.3 e at most, in perchlorates, where our DFT code's match a calculation with all the electrons."}, "notes": ["Sites are numbered by element in the order of the structure's list, and are given only where an element's atoms differ by 0.05 e or more.", "A Bader charge is not an oxidation state: in a salt it's usually smaller, and in an alloy it also counts how the atoms share the space.", "Our own script averages the atoms' charges, and gives any maximum of the density on a bond between two like atoms of a non-metal or metalloid to those atoms.", "Electrons between the atoms, as in an electride, count as an atom's unless the density has a maximum there.", "The values leave out spin–orbit coupling."], "structure": {"cell": {"a": 4.263, "c": 11.142}, "sites": [["Ca", "2g", 0, 0.5, 0.2632], ["Rh", "1a", 0, 0, 0], ["Rh", "1b", 0.5, 0.5, 0], ["Rh", "2g", 0, 0.5, 0.6394], ["Pd", "1c", 0.5, 0.5, 0.5], ["Sb", "1d", 0, 0, 0.5], ["Sb", "2g", 0, 0.5, 0.8658]], "relaxed_in": "r²SCAN", "starting_structure": "a calculated one from the Alexandria database"}, "values": {"mean_charges_e": {"Ca": 1.44, "Rh": -0.71, "Pd": -0.39, "Sb": 0.11}, "charges_of_unlike_sites_e": {"Rh1": -0.57, "Rh2": -0.57, "Rh3": -0.84, "Sb1": 0.18, "Sb2": 0.08}, "mean_basin_volumes_Å3": {"Ca": 14.0, "Rh": 21.5, "Pd": 19.4, "Sb": 23.1}}, "ground_state": {"method": "r²SCAN", "program": "our DFT code", "energy_above_hull_meV_per_atom": 54, "magnetic_order": "none"}, "run_times": {"this_property": ["Our DFT code, r²SCAN single point with Bader charges (10 atoms, 432 k-points): 44 s on 4 vCPUs (AMD EPYC)."]}}